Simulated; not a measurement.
{"formula": "LaAg2IrO6", "space_group": "P2_1/c", "property": "relaxed structure and formation energy", "method": {"name": "r²SCAN", "program": "Our DFT code, and our DFT code for spin–orbit coupling, in r²SCAN's locally collinear form", "known_error": "On oxides and halides in our tests, it missed measured formation enthalpies by 0.07 eV per atom and volumes by 1% on average. Its competing phases and elements may have used any of our builds. Put on one zero, their energies agreed within 0.13 meV per atom in nine of ten, but about one magnetic run in fifty ended in another state."}, "notes": ["The values with spin–orbit coupling rest on a further run, with no atom moved and the spins started along c. All the others leave it out. In our tests on six compounds, our DFT code and VASP differed by 0.01 eV per atom on average in the coupling's effect on the formation energy.", "The hull is built from a list of measured and predicted phases of these elements, in the same method. Most of those were relaxed by a learned potential and then loosely by DFT, which in a few left the potential's cell as it was.", "In our tests the cohesive energies of 22 transition metals missed by 0.4 eV per atom on average, and a compound carries its elements' errors in proportion.", "The states at the Fermi level are averaged over about 0.1 eV.", "A label such as O1 counts that element's sites, in the structure's order.", "The formation energy is relative to fcc Ag, double hcp La, fcc Ir and O₂ molecules.", "Our list of phases has no other structure of this formula, so none was compared.", "Without a U, r²SCAN can turn an insulating oxide or halide with moments into a metal.", "The magnetic orders were compared without spin–orbit coupling, which is strong on Ir, and can change which is lowest.", "r²SCAN can give a metal moments that are too large, or that the real one lacks, and can choose the wrong order."], "values": {"formation_energy_eV_per_atom": -1.238, "energy_above_hull_meV_per_atom": 89, "cohesive_energy_eV_per_atom": 4.62, "band_gap_eV": 0.0, "states_at_fermi_level_per_eV_per_atom": 0.4, "unenhanced_sommerfeld_coefficient_mJ_per_K2_per_mol_of_atoms": 0.95, "density_g_per_cm3": 7.92, "volume_Å3_per_atom": 13.48, "magnetic_order": "antiferromagnetic", "kind_of_order_is_decided_in_this_method": true, "net_moment_μB_per_formula_unit": 0.0, "formation_energy_with_spin_orbit_eV_per_atom": -1.249, "band_gap_with_spin_orbit_eV": 0.0, "states_at_fermi_level_with_spin_orbit_per_eV_per_atom": 0.42, "dimensions_of_bonding": 3, "is_polar": false, "nearest_neighbours_Å": {"Ir–O": 1.9, "Ag–O": 2.23, "La–O": 2.36}, "neighbours": {"Ag": "7 O (4 at 2.23 to 2.40 and 3 at 2.69 to 2.99 Å) [1 more O at 3.13 Å]", "La": "6 O (2 at 2.36, 2 at 2.40 and 2 at 2.47 Å) [LaO₆ octahedron, angles 83 to 97°]", "Ir": "6 O (4 at 1.90 and 2 at 1.92 Å) [IrO₆ octahedron]", "O1": "1 Ir at 1.92 Å, 2 Ag at 2.37 and 2.40 Å and 1 La at 2.40 Å", "O2": "1 Ir at 1.90 Å, 2 Ag at 2.30 and 2.69 Å and 1 La at 2.36 Å", "O3": "1 Ir at 1.90 Å, 3 Ag (1 at 2.23, 1 at 2.94 and 1 at 2.99 Å) and 1 La at 2.47 Å"}, "shortest_distances_of_other_pairs_Å": {"Ag–La": 3.39, "Ag–Ir": 3.45, "Ag–Ag": 4.0}, "lowest_mixture_of_other_formulas": [{"formula": "LaAg2O4", "space_group": "C2/c", "share_of_atoms": 0.7, "formation_energy_eV_per_atom": -1.489, "structure_is_by_analogy": true}, {"formula": "IrO2", "space_group": "P4_2/mnm", "share_of_atoms": 0.3, "formation_energy_eV_per_atom": -0.949, "structure_is_from": "the Materials Project"}], "energy_above_that_mixture_meV_per_atom": 89}, "structure": {"cell": {"a": 5.739, "b": 5.719, "c": 9.986, "beta": 124.67}, "sites": [["Ag", "4e", 0.2374, 0.0216, 0.7443], ["La", "2a", 0, 0, 0], ["Ir", "2d", 0.5, 0, 0.5], ["O", "4e", 0.1891, 0.071, 0.2809], ["O", "4e", 0.2449, 0.6474, 0.0377], ["O", "4e", 0.4263, 0.2123, 0.0644]], "relaxed_in": "r²SCAN", "before_relaxation": {"source": "a calculated one from the Alexandria database", "space_group": "P2_1/c", "cell": {"a": 5.787, "b": 5.76, "c": 10.068, "beta": 124.13}, "sites": [["Ag", "4e", 0.2388, 0.0205, 0.746], ["La", "2a", 0, 0, 0], ["Ir", "2d", 0.5, 0, 0.5], ["O", "4e", 0.192, 0.0634, 0.2795], ["O", "4e", 0.2439, 0.6475, 0.0384], ["O", "4e", 0.4178, 0.2079, 0.0576]]}}, "notes_on_the_results": {"notes": ["DFT reaches this structure both by itself and after a learned potential has taken the relaxation's first steps. No distortion of lower symmetry was looked for, except any that an order of spins or orbitals brings, so the crystal may be unstable against one.", "Through its 7 O, Ag shares a face with 1 La, edges with 2 Ag, 1 La and 3 Ir, and corners with 6 Ag, 2 La and 1 Ir. Through its 6 O, La shares faces with 2 Ag, edges with 2 Ag, and corners with 4 Ag and 6 Ir. Through its 6 O, Ir shares edges with 6 Ag, and corners with 2 Ag and 6 La.", "The run with the coupling was started afresh, and also from larger moments. The starts ended within 0.1 meV per atom of each other, and the first is given. The spins' common axis was held where it started, and another may be lower in energy.", "With spin–orbit coupling, Ir's spin density can point many ways within each atom, and r²SCAN has no unique form for that. The run with it takes the locally collinear form, which follows the spin's direction at each point. The gap and Ir's spin can depend strongly on that choice, and on the code. The projected form, which is our DFT code's default and takes only the spin along one axis, tends to give narrower gaps, and the multicollinear form wider ones. None is known to be the most accurate. We haven't tested this form's energies or densities of states against another code."]}, "run_times": {"relaxation_and_ground_state": ["The learned potential PET-MAD, first guess at the structure, which DFT may not use (20 atoms): 17 s on 4 vCPUs (AMD EPYC).", "Our DFT code, r²SCAN single point, 3 runs (20 atoms): from 14 s (96 k-points, light settings) to 25 s (36 k-points, spin-polarised) on 4 vCPUs (AMD EPYC), summing to 57 s.", "Our DFT code, r²SCAN single point, 17 runs (spin-polarised): from 10 s (20 atoms, 96 k-points, light settings) to 52 s (40 atoms, 168 k-points) on 16 vCPUs (AMD EPYC), summing to 6.5 min.", "Our DFT code, r²SCAN relaxation, 3 runs (spin-polarised): from 22 s (20 atoms, 60 k-points, 5 steps) to 1.9 min (40 atoms, 168 k-points, 8 steps) on 16 vCPUs (AMD EPYC), summing to 2.9 min.", "Our DFT code, r²SCAN single point with band energies (40 atoms, 168 k-points, bands at 137 k-points, spin-polarised): 2.5 min on 16 vCPUs (AMD EPYC).", "Our DFT code, r²SCAN single point (40 atoms, 45 k-points, with the density of states on a finer mesh, spin-polarised): 79 s on 16 vCPUs (Intel Xeon).", "Our DFT code, r²SCAN+SOC single point, 2 runs (40 atoms, 45 k-points, with the density of states on a finer mesh): 23 to 37 min each on 16 vCPUs (Intel Xeon).", "Together these used 20 vCPU-hours."]}}